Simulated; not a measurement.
{"formula": "TaMo3", "space_group": "P2_1/m", "property": "plasma frequency and Fermi velocity", "method": {"name": "r²SCAN", "program": "The DFT code and BoltzTraP2 26.3.1", "known_error": "In our tests on 28 metals, its plasma frequencies missed the measured ones by 13% in the median and were mostly too high, most of all in the magnets Fe and FeSn, at 1.7 and 2.6 times the measured."}, "notes": ["BoltzTraP2 interpolated the bands from 8789 irreducible k-points. The sums over the Fermi surface are at 300 K, without spin–orbit coupling. The plasma frequency is Drude's, unscreened. All electrons are taken to have one mean free path λ, which isn't calculated. Correlations that make electrons heavier are left out."], "values": {"plasma_frequency_eV": 6.25, "rms_fermi_velocity_1e5_m_per_s": 7.73, "resistivity_times_mean_free_path_1e-16_ohm_m2": 10.3, "lowest_plasma_frequency_eV": 5.95, "highest_plasma_frequency_eV": 6.4, "resistivity_times_mean_free_path_along_best_axis_1e-16_ohm_m2": 9.62, "resistivity_times_mean_free_path_along_worst_axis_1e-16_ohm_m2": 11.2}, "structure": {"cell": {"a": 5.286, "b": 4.505, "c": 5.509, "beta": 100.12}, "sites": [["Ta", "2e", 0.123, 0.25, 0.1849], ["Mo", "2e", 0.1283, 0.25, 0.6859], ["Mo", "2e", 0.6176, 0.25, 0.9369], ["Mo", "2e", 0.6311, 0.25, 0.4409]], "relaxed_in": "r²SCAN", "starting_structure": "a calculated one from the Alexandria database"}, "ground_state": {"method": "r²SCAN", "program": "dft", "energy_above_hull_meV_per_atom": 7, "magnetic_order": "none"}, "notes_on_the_results": {"notes": ["The plasma frequency is 6.40 eV normal to the ab plane, 6.37 along b and 5.95 along a, with a root mean square of 6.25. On their own k-mesh, these sums have 0.40 states per eV and atom at the Fermi level.", "The resistivity times λ is 9.62 × 10⁻¹⁶ Ω m² at 3° from the normal to the ab plane, 10.3 along b and 11.2 at 3° from a, with a harmonic mean of 10.3."]}, "run_times": {"this_property": ["r²SCAN single point with band energies, 16 runs (8 atoms, 336 k-points): from 11 s (bands at 165 k-points) to 38 s (bands at 1,152 k-points) on 16 vCPUs (Intel Xeon), summing to 6.8 min.", "BoltzTraP2, band interpolation and Boltzmann transport, 3 runs (8 atoms): from 5 s (6 bands, 165 irreducible k-points) to 9 s (7 bands, 1,152 irreducible k-points) on 4 vCPUs (AMD EPYC), summing to 21 s.", "BoltzTraP2, band interpolation and Boltzmann transport, 2 runs (8 atoms, 7 bands): 39 s (3,239 irreducible k-points) and 3.8 min (8,789 irreducible k-points) on 32 vCPUs.", "Together these used 4.2 vCPU-hours."]}}